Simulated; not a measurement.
{"formula": "Li2PbMg3O6", "space_group": "C2/m", "property": "elastic stiffness", "method": {"name": "r²SCAN, from the stresses under strains of about 1% with the atoms relaxed, at 0 K", "program": "dft", "known_error": "In our tests of r²SCAN on semiconductors and insulators without moments, the bulk modulus was typically 6% from the measured one (167 crystals), and the shear modulus 4%, mostly too high (57)."}, "notes": ["The constants are the independent ones, in Voigt's notation, with x along a and y in the plane of a and b.", "The first three moduli are a polycrystal's, as Hill's means of Reuss's and Voigt's bounds, and they give the sound speeds and the Debye temperature. The hydrostatic bulk modulus is a single crystal's, in the limit of zero pressure. The minimum conductivity is Cahill's estimate of what vibrations alone would carry in the same solid fully disordered, at high temperature, and isn't the crystal's.", "An elastically stable crystal can still have unstable vibrations.", "The values leave out spin–orbit coupling.", "The remaining notes are on the crystal's structure and ground state.", "The gap in r²SCAN is typically 20 to 30% too narrow, by our tests."], "values": {"bulk_modulus_GPa": 129, "shear_modulus_GPa": 92.1, "young_modulus_GPa": 223, "poisson_ratio": 0.21, "elastically_stable": true, "elastic_constants_GPa": {"C11": 256, "C12": 64.7, "C13": 51.9, "C22": 264, "C23": 58.8, "C33": 297, "C44": 80.6, "C55": 83.3, "C66": 95.1, "C15": 22.0, "C25": -15.0, "C35": 7.4, "C46": -16.6}, "density_g_per_cm3": 5.44, "hydrostatic_bulk_modulus_GPa": 129, "bulk_modulus_bounds_GPa": [129, 130], "shear_modulus_bounds_GPa": [89.8, 94.5], "universal_anisotropy_index": 0.27, "bulk_over_shear_modulus": 1.4, "young_moduli_along_x_y_z_GPa": [228, 235, 277], "linear_compressibilities_along_x_y_z_per_TPa": [2.83, 2.53, 2.39], "longitudinal_sound_speed_km_per_s": 6.81, "transverse_sound_speed_km_per_s": 4.12, "mean_sound_speed_km_per_s": 4.55, "debye_temperature_K": 630, "minimum_lattice_thermal_conductivity_W_per_m_K": 1.8}, "structure": {"cell": {"a": 5.248, "b": 9.088, "c": 5.288, "beta": 109.15}, "sites": [["Li", "4g", 0, 0.3354, 0], ["Pb", "2a", 0, 0, 0], ["Mg", "2d", 0, 0.5, 0.5], ["Mg", "4h", 0, 0.172, 0.5], ["O", "4i", 0.2401, 0, 0.7382], ["O", "8j", 0.2465, 0.3359, 0.7329]], "relaxed_in": "r²SCAN", "starting_structure": "a calculated one from the Alexandria database"}, "ground_state": {"method": "r²SCAN", "program": "dft", "energy_above_hull_meV_per_atom": 8, "magnetic_order": "none"}, "run_times": {"this_property": ["r²SCAN relaxation in a fixed cell for the elastic constants, 8 runs (12 atoms, 180 k-points, 4 steps): 11 to 19 s each on 16 vCPUs (Intel Xeon), summing to 2.0 min."]}}